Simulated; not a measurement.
{"material": "amorphous Ta₈₅Ti₁₅ oxide", "family": "optical oxide films and glasses", "design": {"base": "Ta", "second": "Ti", "second_percent": 15, "third": null, "third_percent": 0, "fourth": null, "fourth_percent": 0}, "nominal_atomic_percent": {"O": 70.8, "Ta": 24.82, "Ti": 4.38}, "method": "One cell of this glass, which learned potentials quenched from the melt and DFT then relaxed. One cell's values scatter about the glass's. Springs kept the hot anions from pairing. So fast a quench leaves more disorder than a real glass has, and the composition may really crystallise or unmix. VASP then calculated the cells in r²SCAN+rVV10 at one k-point, without spin. A cell counts as relaxed if no force is over 0.15 eV/Å. A learned potential proposes how the ions follow a strain or a field, and directions in which it slides are pinned. That can leave one cell's modulus a fifth too high. The moduli are Voigt's averages, an upper bound. Neighbours are counted within 1.32 times the cation's usual distance to its three nearest anions, and their means are over the cations. The mean bond length averages each kind of bond's median. The formation energy is from the elements' crystals and molecules, whose runs had their own cutoff and k-meshes, with no correction. The electrons' responses are plain r²SCAN's. The spectrum is of independent electrons on a finer mesh, with the empty bands raised by HSE06's shift. Tauc's line is fitted where α is 30,000 to 200,000 per cm, and no gap is given where it ends well below the cells' lowest transitions. The index is at 633 nm, from ε∞ in a finite field, with that spectrum's dispersion.", "check_against_measurements": {"summary": "Against measurements on dense films and bulk glasses of oxides and oxynitrides, this method's mean error, and its root-mean-square error in a change, were: density 1% low and 5% (45 cases); Young's modulus 18% low and 21% (29 cases); index 1% high and 3% (34 cases); dielectric constant κ 3% low and 37% (76 cases); Tauc gap 13% low and 23% (31 cases, and 1 with no value). Over amorphous materials of all sorts, they were 1% high and 2% for 50 bond lengths, and 1% high and 13% for 53 coordination numbers. No formation energy or thermal conductivity was compared.", "properties": {"density": {"bar": "met", "least_change_taken_as_resolved": "12%"}, "Young's modulus": {"bar": "missed, with an error in a change of 21% (23% among films), against a bar of 11% and 64% for predicting no change", "least_change_taken_as_resolved": "26%"}, "refractive index": {"bar": "missed, with an error in a change of 4.1% among films, against a bar of 3.5% and 19% for predicting no change", "least_change_taken_as_resolved": "7%"}, "dielectric constant κ": {"bar": "missed, with an error in a change of 37% (45% among films), against a bar of 15% and 90% for predicting no change", "least_change_taken_as_resolved": "57%"}, "Tauc gap": {"bar": "missed, with an error in a change of 23%, against a bar of 9% and 39% for predicting no change", "least_change_taken_as_resolved": "26%"}, "mean bond length": {"bar": "missed, with an error in a change of 2.7% among films, against a bar of 2% and 22% for predicting no change", "least_change_taken_as_resolved": "4%"}, "mean coordination number": {"bar": "missed, with an error in a change of 13% (15% among films), against a bar of 10% and 69% for predicting no change", "least_change_taken_as_resolved": "17%"}}}, "atoms_in_the_cell": {"O": 68, "Ta": 24, "Ti": 4}, "density_g_per_cm3": 7.21, "youngs_modulus_gpa": 85.131, "mean_coordination": 5.714, "mean_bond_length_angstrom": 1.952, "formation_energy_ev_per_atom": -3.057, "static_dielectric_constant": 23.91, "refractive_index": 2.163, "tauc_gap_ev": 4.431, "bulk_modulus_gpa": 66.871, "shear_modulus_gpa": 33.052, "electronic_dielectric_constant": 4.474, "hse06_gap_between_levels_at_gamma_ev": 4.3, "failures": [], "structure_from_the_learned_potential": {"cubic_cell_side_angstrom": 11.015, "positions_angstrom": {"O": [[0.982, 0.147, 6.221], [8.339, 7.398, 5.886], [10.655, 6.564, 8.119], [9.432, 9.791, 6.806], [7.34, 9.977, 10.82], [7.293, 4.781, 4.601], [5.956, 8.687, 5.556], [0.042, 2.348, 3.618], [7.719, 2.523, 0.493], [8.624, 0.931, 8.056], [6.123, 7.878, 11.007], [4.435, 2.226, 11.003], [10.108, 7.648, 3.719], [4.911, 6.574, 2.306], [2.353, 1.123, 9.813], [8.257, 6.407, 9.24], [6.275, 10.966, 6.899], [8.23, 2.36, 3.903], [0.202, 8.775, 1.733], [3.386, 10.837, 7.78], [4.83, 10.411, 9.917], [2.157, 7.755, 2.651], [2.072, 8.167, 7.885], [1.941, 10.199, 3.075], [2.382, 4.76, 3.788], [3.538, 10.063, 5.444], [1.235, 6.787, 10.259], [5.558, 1.242, 4.661], [1.31, 8.556, 5.415], [9.775, 1.487, 5.763], [4.832, 3.947, 4.898], [3.947, 6.948, 4.488], [8.75, 7.738, 0.681], [7.994, 3.848, 9.185], [6.985, 2.742, 6.311], [5.389, 9.283, 2.576], [7.126, 7.316, 3.57], [3.176, 1.951, 5.572], [3.756, 8.387, 0.622], [0.317, 5.838, 1.441], [2.997, 1.978, 2.634], [4.173, 6.534, 9.515], [8.866, 5.802, 2.491], [10.063, 5.008, 4.684], [3.047, 5.581, 0.945], [5.961, 5.008, 0.169], [7.271, 8.777, 8.23], [9.748, 0.473, 10.679], [2.437, 4.232, 9.597], [5.695, 2.835, 2.572], [9.735, 3.98, 7.079], [0.553, 10.074, 8.409], [0.06, 1.457, 8.684], [6.09, 0.443, 1.282], [6.372, 1.604, 9.561], [3.246, 4.997, 6.808], [5.28, 3.986, 8.878], [8.714, 0.293, 2.172], [7.861, 10.444, 4.831], [10.723, 4.55, 9.961], [1.022, 0.492, 1.046], [1.382, 9.485, 10.55], [1.142, 3.504, 5.957], [10.52, 10.486, 4.071], [3.683, 10.776, 1.184], [9.786, 8.655, 9.542], [4.753, 1.796, 7.677], [1.152, 3.287, 1.026]], "Ta": [[8.036, 8.145, 9.916], [6.937, 1.53, 7.691], [4.185, 1.037, 9.386], [3.027, 3.845, 5.307], [0.643, 0.295, 10.122], [10.379, 0.359, 7.288], [8.501, 6.139, 4.327], [4.436, 0.599, 6.032], [1.31, 4.913, 0.088], [5.454, 7.97, 3.898], [8.058, 0.675, 0.476], [6.44, 3.007, 4.341], [3.795, 4.973, 8.609], [5.387, 9.703, 0.647], [10.053, 7.132, 1.832], [0.598, 9.027, 3.769], [0.561, 7.966, 9.028], [8.986, 0.596, 4.035], [10.498, 3.321, 5.302], [9.533, 5.015, 8.622], [2.121, 9.756, 6.776], [4.825, 6.455, 0.383], [2.236, 9.434, 1.315], [7.664, 9.067, 6.418]], "Ti": [[6.662, 3.468, 10.284], [3.122, 6.268, 2.972], [4.596, 1.644, 1.688], [1.263, 1.926, 2.236]]}}, "structure_relaxed_by_dft": {"cubic_cell_side_angstrom": 10.899, "positions_angstrom": {"O": [[1.066, 0.155, 6.113], [8.198, 7.47, 5.858], [10.502, 6.352, 8.047], [9.343, 9.739, 6.779], [7.318, 9.798, 10.757], [7.149, 4.885, 4.656], [5.85, 8.697, 5.536], [10.853, 2.183, 3.478], [7.723, 2.614, 0.485], [8.611, 1.058, 7.966], [6.084, 7.737, 0.057], [4.578, 2.295, 10.899], [9.983, 7.602, 3.697], [4.812, 6.504, 2.344], [2.45, 1.098, 9.763], [8.037, 6.217, 9.103], [6.411, 0.086, 6.843], [8.286, 2.561, 3.921], [0.199, 8.679, 1.719], [3.467, 10.7, 7.721], [4.842, 10.1, 9.789], [2.157, 7.743, 2.658], [2.048, 8.035, 7.811], [1.901, 10.203, 3.044], [2.232, 4.683, 3.714], [3.609, 9.97, 5.374], [1.062, 6.657, 10.232], [5.556, 1.282, 4.485], [1.356, 8.447, 5.355], [9.667, 1.459, 5.671], [4.702, 3.956, 4.626], [3.844, 6.841, 4.535], [8.765, 7.546, 0.563], [7.693, 3.539, 8.903], [6.827, 2.794, 6.173], [5.207, 9.231, 2.609], [7.027, 7.376, 3.518], [3.299, 1.918, 5.67], [3.711, 8.27, 0.612], [0.35, 5.628, 1.601], [3.014, 1.995, 2.681], [4.116, 6.438, 9.404], [8.689, 5.776, 2.49], [9.942, 5.071, 4.632], [2.965, 5.481, 0.948], [5.867, 4.954, 0.233], [7.105, 8.707, 8.178], [9.682, 0.465, 10.468], [2.334, 4.167, 9.499], [5.75, 2.881, 2.425], [9.532, 3.885, 6.938], [0.585, 9.985, 8.294], [0.178, 1.514, 8.552], [6.073, 0.433, 1.276], [6.416, 1.345, 9.627], [3.173, 4.872, 6.701], [5.183, 3.871, 8.816], [8.622, 0.421, 2.034], [7.799, 10.415, 4.691], [10.446, 4.425, 9.95], [1.037, 0.375, 1.006], [1.374, 9.328, 10.397], [1.043, 3.339, 5.733], [10.378, 10.38, 4.046], [3.665, 10.698, 1.105], [9.626, 8.532, 9.302], [4.878, 1.739, 7.681], [1.13, 3.086, 0.989]], "Ta": [[7.887, 8.01, 9.793], [7.023, 1.932, 7.794], [4.27, 0.887, 9.311], [2.932, 3.721, 5.22], [0.708, 0.296, 9.954], [10.332, 0.412, 7.167], [8.38, 6.248, 4.361], [4.642, 0.56, 5.985], [1.198, 4.757, 0.121], [5.319, 7.916, 3.912], [7.969, 0.719, 0.297], [6.39, 3.117, 4.256], [3.711, 4.873, 8.505], [5.381, 9.571, 0.678], [9.967, 6.974, 1.829], [0.598, 8.952, 3.732], [0.515, 7.832, 8.923], [8.928, 0.687, 3.879], [10.226, 3.318, 5.132], [9.321, 4.884, 8.529], [2.184, 9.644, 6.683], [4.657, 6.404, 0.411], [2.191, 9.357, 1.293], [7.523, 9.211, 6.399]], "Ti": [[6.387, 3.365, 10.399], [3.03, 6.174, 3.015], [4.616, 1.651, 1.73], [1.281, 1.76, 2.253]]}}, "run_times": ["melt and quench on the learned potential PET-MAD-S 1.6 (with VASP's single points, to correct its pressure), 6 runs (96 to 103 atoms): 4,967 to 9,710 s each on 4 vCPUs (AMD EPYC, Intel Xeon).", "r²SCAN+rVV10 relaxation in VASP, 6 runs (96 to 103 atoms): 467 to 3,101 s each on 16 vCPUs (AMD EPYC, Intel Xeon).", "r²SCAN response to a field in VASP, 4 runs (96 to 103 atoms): 2,566 to 3,704 s each on 16 vCPUs (AMD EPYC).", "r²SCAN+rVV10 force constants in VASP, 4 runs (96 to 103 atoms): 772 to 1,025 s each on 16 vCPUs (AMD EPYC, Intel Xeon).", "r²SCAN+rVV10 elastic constants in VASP, 6 runs (96 to 103 atoms): 1,279 to 1,786 s each on 16 vCPUs (AMD EPYC, Intel Xeon).", "HSE06 levels in VASP, 4 runs (96 to 103 atoms): 296 to 345 s each on 16 vCPUs (AMD EPYC, Intel Xeon).", "r²SCAN optical spectrum in VASP, 4 runs (96 to 103 atoms): 771 to 1,190 s each on 16 vCPUs (AMD EPYC, Intel Xeon)."]}